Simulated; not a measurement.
{"series": "on several surfaces: SiH(NMe₂)₃ dissociates at its bond to NMe₂", "what_changes": "the surface", "about": "These values are gathered from the members' own records, and the series may have further members that aren't given here. A pair of members is compared in the methods that have both. The methods disagree on it if two put it in opposite orders, each by more than any stated margin, and it's otherwise too close to tell if one is within that margin. Signs are counted likewise. A percentage is null where the mean size is within the margin. Agreement between methods doesn't show that they're right.", "quantities": [{"quantity": "the barrier from the lowest earlier minimum on the surface to the saddle, in eV", "methods_and_checks": [{"for": ["bare Si(100), with buckled dimers (p(2×2))", "bare amorphous InGaZnO₄", "bare anatase TiO₂(101)", "bare monoclinic ZrO₂(-111)", "bare α-Al₂O₃(0001)", "bare β-Si₃N₄(0001)"], "about": "Plane-wave PAW DFT on slabs in VASP 6.6.1, with no zero-point terms. A learned potential proposed the structures, r²SCAN+rVV10 converged them, and any other method is a single point on those. This sort of step missed our check against measurements. Against 2 measured activation energies of water's and methanol's sticking on Si(001), with zero-point terms added, r²SCAN+rVV10 was off by 0.45 eV on average (123% of their mean size), and too low in each. On the same structures the error was 0.27 eV (74%) in HSE06-D3(BJ), 0.33 eV (92%) in rev-vdW-DF2, 0.15 eV (40%) in RPBE. An apparent activation energy of sticking is only a rough measure of the saddle's energy from the gas. No precursor was checked. These checks, and any counts of repeated searches, are from calculations in our DFT code, another code. On our DFT code's structures for 81 cases, VASP's barriers and energies differed from that code's by a mean 0.016 eV in r²SCAN+rVV10 (1.4% of their mean size), by 0.009 eV or less in HSE06-D3(BJ) and RPBE (under 1%), and by 0.031 eV in rev-vdW-DF2 (3%). In the 38 quickest of 64 cases that were repeated whole, r²SCAN+rVV10's values differed by a median 0.013 eV (1%). But three of those searches ended with another path or site, and had values up to fourfold, or 1.5 eV, apart. RPBE has no dispersion term, so can put a state that dispersion binds, as it does a large adsorbed molecule, far too high. The methods' agreement is therefore also counted without it."}, {"for": ["bare α-quartz SiO₂(0001), closed by siloxane bridges"], "about": "Plane-wave PAW DFT on slabs in VASP 6.6.1, with no zero-point terms. A learned potential proposed the structures, r²SCAN+rVV10 converged them, and any other method is a single point on those. This sort of step missed our check against measurements. Against 2 measured activation energies of water's and methanol's sticking on Si(001), with zero-point terms added, r²SCAN+rVV10 was off by 0.45 eV on average (123% of their mean size), and too low in each. On the same structures the error was 0.27 eV (74%) in HSE06-D3(BJ), 0.33 eV (92%) in rev-vdW-DF2, 0.15 eV (40%) in RPBE. An apparent activation energy of sticking is only a rough measure of the saddle's energy from the gas. No precursor was checked. These checks, and any counts of repeated searches, are from calculations in our DFT code, another code. On our DFT code's structures for 81 cases, VASP's barriers and energies differed from that code's by a mean 0.016 eV in r²SCAN+rVV10 (1.4% of their mean size), by 0.009 eV or less in HSE06-D3(BJ) and RPBE (under 1%), and by 0.031 eV in rev-vdW-DF2 (3%). In the 38 quickest of 64 cases that were repeated whole, r²SCAN+rVV10's values differed by a median 0.013 eV (1%). But three of those searches ended with another path or site, and had values up to fourfold, or 1.5 eV, apart. RPBE has no dispersion term, so can put a state that dispersion binds, as it does a large adsorbed molecule, far too high. The methods' agreement is therefore also counted without it. A value “on a cluster” is a hybrid's on the slab, corrected to the named method on a cluster that is cut from it, and so isn't independent of that hybrid's."}], "members": [{"member": "bare Si(100), with buckled dimers (p(2×2))", "note": "Its own record lists a doubt. ", "r²SCAN+rVV10": 0.57, "HSE06-D3(BJ)": 0.63, "rev-vdW-DF2": 0.46, "RPBE": 0.45}, {"member": "bare amorphous InGaZnO₄", "note": "Its value was withheld."}, {"member": "bare anatase TiO₂(101)", "r²SCAN+rVV10": 0.71, "HSE06-D3(BJ)": 0.76, "rev-vdW-DF2": 0.74, "RPBE": 0.83}, {"member": "bare monoclinic ZrO₂(-111)", "note": "A path with no barrier was found."}, {"member": "bare α-Al₂O₃(0001)", "r²SCAN+rVV10": 0.55, "HSE06-D3(BJ)": 0.56, "rev-vdW-DF2": 0.46, "RPBE": 0.59}, {"member": "bare α-quartz SiO₂(0001), closed by siloxane bridges", "note": "Its own record lists a doubt.", "r²SCAN+rVV10": 3.58, "HSE06-D3(BJ)": 3.65, "rev-vdW-DF2": 3.38, "RPBE": 4.4, "ωB97M-V on a cluster": 3.5}, {"member": "bare β-Si₃N₄(0001)", "note": "Its own record lists a doubt.", "r²SCAN+rVV10": 1.26, "HSE06-D3(BJ)": 1.38, "rev-vdW-DF2": 1.11, "RPBE": 0.35}], "agreement": {"margin": 0.03, "all methods but RPBE and ωB97M-V on a cluster": {"on_each_member's_sign": {"agree": 5, "disagree": 0}, "on_each_pair's_order": {"agree": 9, "disagree": 0, "too_close_to_tell": 1}}, "all methods": {"on_each_member's_sign": {"agree": 5, "disagree": 0}, "on_each_pair's_order": {"agree": 6, "disagree": 4}}, "HSE06-D3(BJ) against r²SCAN+rVV10": {"on_each_member's_sign": {"agree": 5, "disagree": 0}, "on_each_pair's_order": {"agree": 9, "disagree": 0, "too_close_to_tell": 1}, "mean_difference": 0.062, "mean_absolute_difference_as_percent_of_the_mean_size": 4.6, "mean_absolute_difference_in_changes_between_members_as_percent_of_their_mean_size": 3.6}, "rev-vdW-DF2 against r²SCAN+rVV10": {"on_each_member's_sign": {"agree": 5, "disagree": 0}, "on_each_pair's_order": {"agree": 9, "disagree": 0, "too_close_to_tell": 1}, "mean_difference": -0.104, "mean_absolute_difference_as_percent_of_the_mean_size": 8.7, "mean_absolute_difference_in_changes_between_members_as_percent_of_their_mean_size": 7.7}, "RPBE against r²SCAN+rVV10": {"on_each_member's_sign": {"agree": 5, "disagree": 0}, "on_each_pair's_order": {"agree": 6, "disagree": 3, "too_close_to_tell": 1}, "mean_difference": -0.01, "mean_absolute_difference_as_percent_of_the_mean_size": 30.1, "mean_absolute_difference_in_changes_between_members_as_percent_of_their_mean_size": 54.8}}}, {"quantity": "the largest rise on the whole way from the reactants to the products, any desorption included, in eV", "methods_and_checks": [{"for": ["bare Si(100), with buckled dimers (p(2×2))", "bare amorphous InGaZnO₄", "bare anatase TiO₂(101)", "bare monoclinic ZrO₂(-111)", "bare α-Al₂O₃(0001)", "bare β-Si₃N₄(0001)"], "about": "Plane-wave PAW DFT on slabs in VASP 6.6.1, with no zero-point terms. A learned potential proposed the structures, r²SCAN+rVV10 converged them, and any other method is a single point on those. This sort of step missed our check against measurements. Against 2 measured activation energies of water's and methanol's sticking on Si(001), with zero-point terms added, r²SCAN+rVV10 was off by 0.45 eV on average (123% of their mean size), and too low in each. On the same structures the error was 0.27 eV (74%) in HSE06-D3(BJ), 0.33 eV (92%) in rev-vdW-DF2, 0.15 eV (40%) in RPBE. An apparent activation energy of sticking is only a rough measure of the saddle's energy from the gas. No precursor was checked. These checks, and any counts of repeated searches, are from calculations in our DFT code, another code. On our DFT code's structures for 81 cases, VASP's barriers and energies differed from that code's by a mean 0.016 eV in r²SCAN+rVV10 (1.4% of their mean size), by 0.009 eV or less in HSE06-D3(BJ) and RPBE (under 1%), and by 0.031 eV in rev-vdW-DF2 (3%). In the 38 quickest of 64 cases that were repeated whole, r²SCAN+rVV10's values differed by a median 0.013 eV (1%). But three of those searches ended with another path or site, and had values up to fourfold, or 1.5 eV, apart. RPBE has no dispersion term, so can put a state that dispersion binds, as it does a large adsorbed molecule, far too high. The methods' agreement is therefore also counted without it."}, {"for": ["bare α-quartz SiO₂(0001), closed by siloxane bridges"], "about": "Plane-wave PAW DFT on slabs in VASP 6.6.1, with no zero-point terms. A learned potential proposed the structures, r²SCAN+rVV10 converged them, and any other method is a single point on those. This sort of step missed our check against measurements. Against 2 measured activation energies of water's and methanol's sticking on Si(001), with zero-point terms added, r²SCAN+rVV10 was off by 0.45 eV on average (123% of their mean size), and too low in each. On the same structures the error was 0.27 eV (74%) in HSE06-D3(BJ), 0.33 eV (92%) in rev-vdW-DF2, 0.15 eV (40%) in RPBE. An apparent activation energy of sticking is only a rough measure of the saddle's energy from the gas. No precursor was checked. These checks, and any counts of repeated searches, are from calculations in our DFT code, another code. On our DFT code's structures for 81 cases, VASP's barriers and energies differed from that code's by a mean 0.016 eV in r²SCAN+rVV10 (1.4% of their mean size), by 0.009 eV or less in HSE06-D3(BJ) and RPBE (under 1%), and by 0.031 eV in rev-vdW-DF2 (3%). In the 38 quickest of 64 cases that were repeated whole, r²SCAN+rVV10's values differed by a median 0.013 eV (1%). But three of those searches ended with another path or site, and had values up to fourfold, or 1.5 eV, apart. RPBE has no dispersion term, so can put a state that dispersion binds, as it does a large adsorbed molecule, far too high. The methods' agreement is therefore also counted without it. A value “on a cluster” is a hybrid's on the slab, corrected to the named method on a cluster that is cut from it, and so isn't independent of that hybrid's."}], "members": [{"member": "bare Si(100), with buckled dimers (p(2×2))", "note": "Its own record lists a doubt. ", "r²SCAN+rVV10": 0.57, "HSE06-D3(BJ)": 0.63, "rev-vdW-DF2": 0.46, "RPBE": 0.45}, {"member": "bare amorphous InGaZnO₄", "note": "Its value was withheld."}, {"member": "bare anatase TiO₂(101)", "r²SCAN+rVV10": 0.71, "HSE06-D3(BJ)": 0.76, "rev-vdW-DF2": 0.74, "RPBE": 1.55}, {"member": "bare monoclinic ZrO₂(-111)", "note": "A path with no barrier was found. The rise from the adsorbed complex is unknown."}, {"member": "bare α-Al₂O₃(0001)", "r²SCAN+rVV10": 0.55, "HSE06-D3(BJ)": 0.56, "rev-vdW-DF2": 0.46, "RPBE": 0.59}, {"member": "bare α-quartz SiO₂(0001), closed by siloxane bridges", "note": "Its own record lists a doubt.", "r²SCAN+rVV10": 3.58, "HSE06-D3(BJ)": 3.65, "rev-vdW-DF2": 3.38, "RPBE": 4.76, "ωB97M-V on a cluster": 3.5}, {"member": "bare β-Si₃N₄(0001)", "note": "Its own record lists a doubt.", "r²SCAN+rVV10": 1.26, "HSE06-D3(BJ)": 1.38, "rev-vdW-DF2": 1.11, "RPBE": 0.35}], "agreement": {"margin": 0.03, "all methods but RPBE and ωB97M-V on a cluster": {"on_each_member's_sign": {"agree": 5, "disagree": 0}, "on_each_pair's_order": {"agree": 9, "disagree": 0, "too_close_to_tell": 1}}, "all methods": {"on_each_member's_sign": {"agree": 5, "disagree": 0}, "on_each_pair's_order": {"agree": 6, "disagree": 4}}, "HSE06-D3(BJ) against r²SCAN+rVV10": {"on_each_member's_sign": {"agree": 5, "disagree": 0}, "on_each_pair's_order": {"agree": 9, "disagree": 0, "too_close_to_tell": 1}, "mean_difference": 0.062, "mean_absolute_difference_as_percent_of_the_mean_size": 4.6, "mean_absolute_difference_in_changes_between_members_as_percent_of_their_mean_size": 3.6}, "rev-vdW-DF2 against r²SCAN+rVV10": {"on_each_member's_sign": {"agree": 5, "disagree": 0}, "on_each_pair's_order": {"agree": 9, "disagree": 0, "too_close_to_tell": 1}, "mean_difference": -0.104, "mean_absolute_difference_as_percent_of_the_mean_size": 8.7, "mean_absolute_difference_in_changes_between_members_as_percent_of_their_mean_size": 7.7}, "RPBE against r²SCAN+rVV10": {"on_each_member's_sign": {"agree": 5, "disagree": 0}, "on_each_pair's_order": {"agree": 6, "disagree": 3, "too_close_to_tell": 1}, "mean_difference": 0.206, "mean_absolute_difference_as_percent_of_the_mean_size": 46.3, "mean_absolute_difference_in_changes_between_members_as_percent_of_their_mean_size": 76.1}}}, {"quantity": "the saddle's energy from the gas, in eV", "methods_and_checks": [{"for": ["bare Si(100), with buckled dimers (p(2×2))", "bare amorphous InGaZnO₄", "bare anatase TiO₂(101)", "bare monoclinic ZrO₂(-111)", "bare α-Al₂O₃(0001)", "bare β-Si₃N₄(0001)"], "about": "Plane-wave PAW DFT on slabs in VASP 6.6.1, with no zero-point terms. A learned potential proposed the structures, r²SCAN+rVV10 converged them, and any other method is a single point on those. This sort of step missed our check against measurements. Against 2 measured activation energies of water's and methanol's sticking on Si(001), with zero-point terms added, r²SCAN+rVV10 was off by 0.45 eV on average (123% of their mean size), and too low in each. On the same structures the error was 0.27 eV (74%) in HSE06-D3(BJ), 0.33 eV (92%) in rev-vdW-DF2, 0.15 eV (40%) in RPBE. An apparent activation energy of sticking is only a rough measure of the saddle's energy from the gas. No precursor was checked. These checks, and any counts of repeated searches, are from calculations in our DFT code, another code. On our DFT code's structures for 81 cases, VASP's barriers and energies differed from that code's by a mean 0.016 eV in r²SCAN+rVV10 (1.4% of their mean size), by 0.009 eV or less in HSE06-D3(BJ) and RPBE (under 1%), and by 0.031 eV in rev-vdW-DF2 (3%). In the 38 quickest of 64 cases that were repeated whole, r²SCAN+rVV10's values differed by a median 0.013 eV (1%). But three of those searches ended with another path or site, and had values up to fourfold, or 1.5 eV, apart. RPBE has no dispersion term, so can put a state that dispersion binds, as it does a large adsorbed molecule, far too high. The methods' agreement is therefore also counted without it."}, {"for": ["bare α-quartz SiO₂(0001), closed by siloxane bridges"], "about": "Plane-wave PAW DFT on slabs in VASP 6.6.1, with no zero-point terms. A learned potential proposed the structures, r²SCAN+rVV10 converged them, and any other method is a single point on those. This sort of step missed our check against measurements. Against 2 measured activation energies of water's and methanol's sticking on Si(001), with zero-point terms added, r²SCAN+rVV10 was off by 0.45 eV on average (123% of their mean size), and too low in each. On the same structures the error was 0.27 eV (74%) in HSE06-D3(BJ), 0.33 eV (92%) in rev-vdW-DF2, 0.15 eV (40%) in RPBE. An apparent activation energy of sticking is only a rough measure of the saddle's energy from the gas. No precursor was checked. These checks, and any counts of repeated searches, are from calculations in our DFT code, another code. On our DFT code's structures for 81 cases, VASP's barriers and energies differed from that code's by a mean 0.016 eV in r²SCAN+rVV10 (1.4% of their mean size), by 0.009 eV or less in HSE06-D3(BJ) and RPBE (under 1%), and by 0.031 eV in rev-vdW-DF2 (3%). In the 38 quickest of 64 cases that were repeated whole, r²SCAN+rVV10's values differed by a median 0.013 eV (1%). But three of those searches ended with another path or site, and had values up to fourfold, or 1.5 eV, apart. RPBE has no dispersion term, so can put a state that dispersion binds, as it does a large adsorbed molecule, far too high. The methods' agreement is therefore also counted without it. A value “on a cluster” is a hybrid's on the slab, corrected to the named method on a cluster that is cut from it, and so isn't independent of that hybrid's."}], "members": [{"member": "bare Si(100), with buckled dimers (p(2×2))", "note": "Its own record lists a doubt. ", "r²SCAN+rVV10": -1.61, "HSE06-D3(BJ)": -1.7, "rev-vdW-DF2": -1.58, "RPBE": 0.45}, {"member": "bare amorphous InGaZnO₄", "note": "Its value was withheld."}, {"member": "bare anatase TiO₂(101)", "r²SCAN+rVV10": -0.76, "HSE06-D3(BJ)": -0.88, "rev-vdW-DF2": -0.5, "RPBE": 1.55}, {"member": "bare monoclinic ZrO₂(-111)", "note": "A path with no barrier was found."}, {"member": "bare α-Al₂O₃(0001)", "r²SCAN+rVV10": -1.97, "HSE06-D3(BJ)": -2.1, "rev-vdW-DF2": -1.8, "RPBE": 0.32}, {"member": "bare α-quartz SiO₂(0001), closed by siloxane bridges", "note": "Its own record lists a doubt.", "r²SCAN+rVV10": 3.09, "HSE06-D3(BJ)": 3.02, "rev-vdW-DF2": 2.91, "RPBE": 4.76, "ωB97M-V on a cluster": 2.9}, {"member": "bare β-Si₃N₄(0001)", "note": "Its own record lists a doubt.", "r²SCAN+rVV10": -2.7, "HSE06-D3(BJ)": -2.92, "rev-vdW-DF2": -2.52, "RPBE": -0.41}], "agreement": {"margin": 0.03, "all methods but RPBE and ωB97M-V on a cluster": {"on_each_member's_sign": {"agree": 5, "disagree": 0}, "on_each_pair's_order": {"agree": 10, "disagree": 0}}, "all methods": {"on_each_member's_sign": {"agree": 2, "disagree": 3}, "on_each_pair's_order": {"agree": 10, "disagree": 0}}, "HSE06-D3(BJ) against r²SCAN+rVV10": {"on_each_member's_sign": {"agree": 5, "disagree": 0}, "on_each_pair's_order": {"agree": 10, "disagree": 0}, "mean_difference": -0.126, "mean_absolute_difference_as_percent_of_the_mean_size": 6.2, "mean_absolute_difference_in_changes_between_members_as_percent_of_their_mean_size": 2.7}, "rev-vdW-DF2 against r²SCAN+rVV10": {"on_each_member's_sign": {"agree": 5, "disagree": 0}, "on_each_pair's_order": {"agree": 10, "disagree": 0}, "mean_difference": 0.092, "mean_absolute_difference_as_percent_of_the_mean_size": 8.1, "mean_absolute_difference_in_changes_between_members_as_percent_of_their_mean_size": 8.1}, "RPBE against r²SCAN+rVV10": {"on_each_member's_sign": {"agree": 2, "disagree": 3}, "on_each_pair's_order": {"agree": 10, "disagree": 0}, "mean_difference": 2.12, "mean_absolute_difference_as_percent_of_the_mean_size": 104.8, "mean_absolute_difference_in_changes_between_members_as_percent_of_their_mean_size": 11.8}}}, {"quantity": "the adsorption energy, in eV", "methods_and_checks": [{"for": ["bare Si(100), with buckled dimers (p(2×2))", "bare amorphous InGaZnO₄", "bare anatase TiO₂(101)", "bare monoclinic ZrO₂(-111)", "bare α-Al₂O₃(0001)", "bare β-Si₃N₄(0001)"], "about": "Plane-wave PAW DFT on slabs in VASP 6.6.1, with no zero-point terms. A learned potential proposed the structures, r²SCAN+rVV10 converged them, and any other method is a single point on those. This sort of step missed our check against measurements. Against 2 measured activation energies of water's and methanol's sticking on Si(001), with zero-point terms added, r²SCAN+rVV10 was off by 0.45 eV on average (123% of their mean size), and too low in each. On the same structures the error was 0.27 eV (74%) in HSE06-D3(BJ), 0.33 eV (92%) in rev-vdW-DF2, 0.15 eV (40%) in RPBE. An apparent activation energy of sticking is only a rough measure of the saddle's energy from the gas. No precursor was checked. These checks, and any counts of repeated searches, are from calculations in our DFT code, another code. On our DFT code's structures for 81 cases, VASP's barriers and energies differed from that code's by a mean 0.016 eV in r²SCAN+rVV10 (1.4% of their mean size), by 0.009 eV or less in HSE06-D3(BJ) and RPBE (under 1%), and by 0.031 eV in rev-vdW-DF2 (3%). In the 38 quickest of 64 cases that were repeated whole, r²SCAN+rVV10's values differed by a median 0.013 eV (1%). But three of those searches ended with another path or site, and had values up to fourfold, or 1.5 eV, apart. RPBE has no dispersion term, so can put a state that dispersion binds, as it does a large adsorbed molecule, far too high. The methods' agreement is therefore also counted without it."}, {"for": ["bare α-quartz SiO₂(0001), closed by siloxane bridges"], "about": "Plane-wave PAW DFT on slabs in VASP 6.6.1, with no zero-point terms. A learned potential proposed the structures, r²SCAN+rVV10 converged them, and any other method is a single point on those. This sort of step missed our check against measurements. Against 2 measured activation energies of water's and methanol's sticking on Si(001), with zero-point terms added, r²SCAN+rVV10 was off by 0.45 eV on average (123% of their mean size), and too low in each. On the same structures the error was 0.27 eV (74%) in HSE06-D3(BJ), 0.33 eV (92%) in rev-vdW-DF2, 0.15 eV (40%) in RPBE. An apparent activation energy of sticking is only a rough measure of the saddle's energy from the gas. No precursor was checked. These checks, and any counts of repeated searches, are from calculations in our DFT code, another code. On our DFT code's structures for 81 cases, VASP's barriers and energies differed from that code's by a mean 0.016 eV in r²SCAN+rVV10 (1.4% of their mean size), by 0.009 eV or less in HSE06-D3(BJ) and RPBE (under 1%), and by 0.031 eV in rev-vdW-DF2 (3%). In the 38 quickest of 64 cases that were repeated whole, r²SCAN+rVV10's values differed by a median 0.013 eV (1%). But three of those searches ended with another path or site, and had values up to fourfold, or 1.5 eV, apart. RPBE has no dispersion term, so can put a state that dispersion binds, as it does a large adsorbed molecule, far too high. The methods' agreement is therefore also counted without it. A value “on a cluster” is a hybrid's on the slab, corrected to the named method on a cluster that is cut from it, and so isn't independent of that hybrid's."}], "members": [{"member": "bare Si(100), with buckled dimers (p(2×2))", "note": "Its own record lists a doubt. ", "r²SCAN+rVV10": -2.18, "HSE06-D3(BJ)": -2.32, "rev-vdW-DF2": -2.04, "RPBE": 0.0}, {"member": "bare amorphous InGaZnO₄", "note": "Its own record lists a doubt. In its adsorbed state a bond of the surface's own has already changed. It lies at whichever site of one amorphous patch its own search chose, so a difference from another member can be that of their sites.", "r²SCAN+rVV10": -2.86, "HSE06-D3(BJ)": -2.81, "rev-vdW-DF2": -2.42, "RPBE": -0.45}, {"member": "bare anatase TiO₂(101)", "r²SCAN+rVV10": -1.47, "HSE06-D3(BJ)": -1.63, "rev-vdW-DF2": -1.25, "RPBE": 0.72}, {"member": "bare monoclinic ZrO₂(-111)", "r²SCAN+rVV10": -1.81, "HSE06-D3(BJ)": -2.1, "rev-vdW-DF2": -1.54, "RPBE": 0.78}, {"member": "bare α-Al₂O₃(0001)", "r²SCAN+rVV10": -2.53, "HSE06-D3(BJ)": -2.66, "rev-vdW-DF2": -2.27, "RPBE": -0.27}, {"member": "bare α-quartz SiO₂(0001), closed by siloxane bridges", "note": "Its own record lists a doubt.", "r²SCAN+rVV10": -0.49, "HSE06-D3(BJ)": -0.63, "rev-vdW-DF2": -0.46, "RPBE": 0.36, "ωB97M-V on a cluster": -0.6}, {"member": "bare β-Si₃N₄(0001)", "note": "Its own record lists a doubt.", "r²SCAN+rVV10": -3.96, "HSE06-D3(BJ)": -4.31, "rev-vdW-DF2": -3.63, "RPBE": -0.75}], "agreement": {"margin": 0.03, "all methods but RPBE and ωB97M-V on a cluster": {"on_each_member's_sign": {"agree": 7, "disagree": 0}, "on_each_pair's_order": {"agree": 21, "disagree": 0}}, "all methods": {"on_each_member's_sign": {"agree": 3, "disagree": 3, "too_close_to_tell": 1}, "on_each_pair's_order": {"agree": 18, "disagree": 3}}, "HSE06-D3(BJ) against r²SCAN+rVV10": {"on_each_member's_sign": {"agree": 7, "disagree": 0}, "on_each_pair's_order": {"agree": 21, "disagree": 0}, "mean_difference": -0.166, "mean_absolute_difference_as_percent_of_the_mean_size": 8.2, "mean_absolute_difference_in_changes_between_members_as_percent_of_their_mean_size": 11.1}, "rev-vdW-DF2 against r²SCAN+rVV10": {"on_each_member's_sign": {"agree": 7, "disagree": 0}, "on_each_pair's_order": {"agree": 21, "disagree": 0}, "mean_difference": 0.241, "mean_absolute_difference_as_percent_of_the_mean_size": 11.0, "mean_absolute_difference_in_changes_between_members_as_percent_of_their_mean_size": 11.9}, "RPBE against r²SCAN+rVV10": {"on_each_member's_sign": {"agree": 3, "disagree": 3, "too_close_to_tell": 1}, "on_each_pair's_order": {"agree": 18, "disagree": 3}, "mean_difference": 2.24, "mean_absolute_difference_as_percent_of_the_mean_size": 102.5, "mean_absolute_difference_in_changes_between_members_as_percent_of_their_mean_size": 58.4}}}, {"quantity": "the reaction energy, in eV", "methods_and_checks": [{"for": ["bare Si(100), with buckled dimers (p(2×2))", "bare amorphous InGaZnO₄", "bare anatase TiO₂(101)", "bare monoclinic ZrO₂(-111)", "bare α-Al₂O₃(0001)", "bare β-Si₃N₄(0001)"], "about": "Plane-wave PAW DFT on slabs in VASP 6.6.1, with no zero-point terms. A learned potential proposed the structures, r²SCAN+rVV10 converged them, and any other method is a single point on those. This sort of step missed our check against measurements. Against 2 measured activation energies of water's and methanol's sticking on Si(001), with zero-point terms added, r²SCAN+rVV10 was off by 0.45 eV on average (123% of their mean size), and too low in each. On the same structures the error was 0.27 eV (74%) in HSE06-D3(BJ), 0.33 eV (92%) in rev-vdW-DF2, 0.15 eV (40%) in RPBE. An apparent activation energy of sticking is only a rough measure of the saddle's energy from the gas. No precursor was checked. These checks, and any counts of repeated searches, are from calculations in our DFT code, another code. On our DFT code's structures for 81 cases, VASP's barriers and energies differed from that code's by a mean 0.016 eV in r²SCAN+rVV10 (1.4% of their mean size), by 0.009 eV or less in HSE06-D3(BJ) and RPBE (under 1%), and by 0.031 eV in rev-vdW-DF2 (3%). In the 38 quickest of 64 cases that were repeated whole, r²SCAN+rVV10's values differed by a median 0.013 eV (1%). But three of those searches ended with another path or site, and had values up to fourfold, or 1.5 eV, apart. RPBE has no dispersion term, so can put a state that dispersion binds, as it does a large adsorbed molecule, far too high. The methods' agreement is therefore also counted without it."}, {"for": ["bare α-quartz SiO₂(0001), closed by siloxane bridges"], "about": "Plane-wave PAW DFT on slabs in VASP 6.6.1, with no zero-point terms. A learned potential proposed the structures, r²SCAN+rVV10 converged them, and any other method is a single point on those. This sort of step missed our check against measurements. Against 2 measured activation energies of water's and methanol's sticking on Si(001), with zero-point terms added, r²SCAN+rVV10 was off by 0.45 eV on average (123% of their mean size), and too low in each. On the same structures the error was 0.27 eV (74%) in HSE06-D3(BJ), 0.33 eV (92%) in rev-vdW-DF2, 0.15 eV (40%) in RPBE. An apparent activation energy of sticking is only a rough measure of the saddle's energy from the gas. No precursor was checked. These checks, and any counts of repeated searches, are from calculations in our DFT code, another code. On our DFT code's structures for 81 cases, VASP's barriers and energies differed from that code's by a mean 0.016 eV in r²SCAN+rVV10 (1.4% of their mean size), by 0.009 eV or less in HSE06-D3(BJ) and RPBE (under 1%), and by 0.031 eV in rev-vdW-DF2 (3%). In the 38 quickest of 64 cases that were repeated whole, r²SCAN+rVV10's values differed by a median 0.013 eV (1%). But three of those searches ended with another path or site, and had values up to fourfold, or 1.5 eV, apart. RPBE has no dispersion term, so can put a state that dispersion binds, as it does a large adsorbed molecule, far too high. The methods' agreement is therefore also counted without it. A value “on a cluster” is a hybrid's on the slab, corrected to the named method on a cluster that is cut from it, and so isn't independent of that hybrid's."}], "members": [{"member": "bare Si(100), with buckled dimers (p(2×2))", "note": "Its own record lists a doubt. ", "r²SCAN+rVV10": -3.18, "HSE06-D3(BJ)": -3.36, "rev-vdW-DF2": -3.0, "RPBE": -1.29}, {"member": "bare amorphous InGaZnO₄", "note": "Its own record lists a doubt. It lies at whichever site of one amorphous patch its own search chose, so a difference from another member can be that of their sites.", "r²SCAN+rVV10": -3.7, "HSE06-D3(BJ)": -3.58, "rev-vdW-DF2": -3.23, "RPBE": -1.32}, {"member": "bare anatase TiO₂(101)", "r²SCAN+rVV10": -2.0, "HSE06-D3(BJ)": -2.17, "rev-vdW-DF2": -1.68, "RPBE": 0.4}, {"member": "bare monoclinic ZrO₂(-111)", "r²SCAN+rVV10": -2.33, "HSE06-D3(BJ)": -2.61, "rev-vdW-DF2": -2.07, "RPBE": -0.29}, {"member": "bare α-Al₂O₃(0001)", "r²SCAN+rVV10": -3.02, "HSE06-D3(BJ)": -3.27, "rev-vdW-DF2": -2.78, "RPBE": -0.91}, {"member": "bare α-quartz SiO₂(0001), closed by siloxane bridges", "note": "Its own record says why its value may be off, so it's left out here."}, {"member": "bare β-Si₃N₄(0001)", "note": "Its own record lists a doubt.", "r²SCAN+rVV10": -4.97, "HSE06-D3(BJ)": -5.23, "rev-vdW-DF2": -4.61, "RPBE": -2.27}], "agreement": {"margin": 0.03, "all methods but RPBE": {"on_each_member's_sign": {"agree": 6, "disagree": 0}, "on_each_pair's_order": {"agree": 15, "disagree": 0}}, "all methods": {"on_each_member's_sign": {"agree": 5, "disagree": 1}, "on_each_pair's_order": {"agree": 14, "disagree": 0, "too_close_to_tell": 1}}, "HSE06-D3(BJ) against r²SCAN+rVV10": {"on_each_member's_sign": {"agree": 6, "disagree": 0}, "on_each_pair's_order": {"agree": 15, "disagree": 0}, "mean_difference": -0.17, "mean_absolute_difference_as_percent_of_the_mean_size": 6.6, "mean_absolute_difference_in_changes_between_members_as_percent_of_their_mean_size": 12.2}, "rev-vdW-DF2 against r²SCAN+rVV10": {"on_each_member's_sign": {"agree": 6, "disagree": 0}, "on_each_pair's_order": {"agree": 15, "disagree": 0}, "mean_difference": 0.305, "mean_absolute_difference_as_percent_of_the_mean_size": 9.5, "mean_absolute_difference_in_changes_between_members_as_percent_of_their_mean_size": 9.8}, "RPBE against r²SCAN+rVV10": {"on_each_member's_sign": {"agree": 5, "disagree": 1}, "on_each_pair's_order": {"agree": 14, "disagree": 0, "too_close_to_tell": 1}, "mean_difference": 2.25, "mean_absolute_difference_as_percent_of_the_mean_size": 70.4, "mean_absolute_difference_in_changes_between_members_as_percent_of_their_mean_size": 28.2}}}]}